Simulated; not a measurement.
{"formula": "CuNi2S3", "space_group": "Fdd2", "property": "plasma frequency and Fermi velocity", "method": {"name": "r²SCAN", "program": "The DFT code and BoltzTraP2 26.3.1", "known_error": "In our tests on 28 metals, its plasma frequencies missed the measured ones by 13% in the median and were mostly too high, most of all in the magnets Fe and FeSn, at 1.7 and 2.6 times the measured."}, "notes": ["BoltzTraP2 interpolated the bands from 632 irreducible k-points. The sums over the Fermi surface are at 300 K, without spin–orbit coupling. The plasma frequency is Drude's, unscreened. All electrons are taken to have one mean free path λ, which isn't calculated. Correlations that make electrons heavier are left out.", "These are the figures of the magnetic order that is given, and can change much with that order.", "The remaining notes are on the crystal's structure and ground state.", "Without a U, r²SCAN can turn an insulating sulfide or selenide with moments into a metal, as r²SCAN did GaV₄S₈ in our tests, though most such metals had no gap in HSE06 either.", "r²SCAN can give a metal moments that are too large, or that the real one lacks, and can choose the wrong order."], "structure": {"cell": {"a": 7.291, "b": 21.389, "c": 10.209}, "sites": [["Cu", "16b", -0.002, 0.1664, 0], ["Ni", "8a", 0, 0, 0.4933], ["Ni", "8a", 0, 0, 0.9953], ["Ni", "16b", 0.003, 0.3362, 0.0013], ["S", "16b", 0.0012, 0.2531, 0.1268], ["S", "16b", 0.0041, 0.0804, 0.6244], ["S", "16b", 0.0088, 0.4197, 0.6266]], "relaxed_in": "r²SCAN", "starting_structure": "a calculated one from the Alexandria database"}, "values": {"plasma_frequency_eV": 2.72, "rms_fermi_velocity_1e5_m_per_s": 2.73, "resistivity_times_mean_free_path_1e-16_ohm_m2": 21.0, "lowest_plasma_frequency_eV": 1.98, "highest_plasma_frequency_eV": 3.44, "resistivity_times_mean_free_path_along_best_axis_1e-16_ohm_m2": 15.6, "resistivity_times_mean_free_path_along_worst_axis_1e-16_ohm_m2": 31.7, "spin_polarisation_of_current_percent": 46}, "ground_state": {"method": "r²SCAN", "program": "dft", "energy_above_hull_meV_per_atom": 43, "magnetic_order": "ferrimagnetic"}, "notes_on_the_results": {"notes": ["The plasma frequency is 3.44 eV along a, 2.55 along c and 1.98 along b, with a root mean square of 2.72.", "The resistivity times λ is 15.6 × 10⁻¹⁶ Ω m² along a, 21.1 along c and 31.7 along b, with a harmonic mean of 21.0.", "The mean plasma frequency is 2.32 eV for the majority spin and 1.42 eV for the minority spin, which add in squares. In these sums the two spins have 0.24 and 0.39 states per eV and atom, with root-mean-square velocities of 3.77 and 1.81 × 10⁵ m/s. With one relaxation time, the current's spin polarisation is 46%, in favour of the majority spin."]}, "run_times": {"this_property": ["r²SCAN single point with band energies, 12 runs (24 atoms, 256 k-points, spin-polarised): from 58 s (bands at 40 k-points) to 11 min (bands at 160 k-points) on 16 vCPUs, summing to 53 min.", "BoltzTraP2, band interpolation and Boltzmann transport, 4 runs (24 atoms): from 4 s (27 bands, 40 irreducible k-points) to 8 s (30 bands, 632 irreducible k-points) on 4 vCPUs (Intel Xeon), summing to 22 s.", "Together these used 14 vCPU-hours."]}}